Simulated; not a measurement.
{"formula": "LiYAs2O7", "space_group": "C2", "property": "spin–orbit splittings at the band edges", "method": {"name": "r²SCAN with spin–orbit coupling", "program": "dft", "known_error": "In our tests on 11 semiconductors with no atom heavier than tellurium, r²SCAN's split-off energies were typically 5% under the measured ones (in Carrier and Wei, arXiv:cond-mat/0403409), while its gaps are usually too narrow, and its spin splittings have had only one test against measurement (Sakano et al., arXiv:1205.3005)."}, "notes": ["The bands, and so the gap, were made self-consistent with spin–orbit coupling, with no atom moved.", "Coordinates of k are in the reciprocal axes of the conventional cell.", "The remaining notes are on the crystal's structure and ground state.", "The gap in r²SCAN is typically 20 to 30% too narrow, by our tests."], "structure": {"cell": {"a": 6.944, "b": 8.991, "c": 4.979, "beta": 103.58}, "sites": [["Li", "2a", 0, 0, 0], ["Y", "2a", 0, 0.3812, 0], ["As", "4c", 0.2181, 0.7083, 0.4094], ["O", "2b", 0, 0.7603, 0.5], ["O", "4c", 0.1168, 0.1923, 0.2876], ["O", "4c", 0.1967, 0.5492, 0.2362], ["O", "4c", 0.2437, 0.8543, 0.2109]], "relaxed_in": "r²SCAN", "starting_structure": "a guess, made by putting other elements into a known structure and scaling its cell"}, "values": {"r²SCAN_gap_without_the_coupling_eV": 4.58, "r²SCAN_gap_with_the_coupling_eV": 4.58, "valence_top_at": "zone-boundary point k = (0, 0, 0.5)", "conduction_bottom_at": "Γ", "valence_spin_splitting_meV": 0, "valence_spin_splitting_coefficient_α_eV_Å": "under 0.05", "conduction_spin_splitting_meV": 0, "conduction_spin_splitting_coefficient_α_eV_Å": "under 0.05"}, "ground_state": {"method": "r²SCAN", "program": "dft", "energy_above_hull_meV_per_atom": 69, "magnetic_order": "none"}, "notes_on_the_results": {"notes": ["Without the coupling, neither edge is a threefold level that lies clear of the other bands, so no split-off energy is given.", "Spins at the valence edge: the band's two branches lie within 1 meV of each other. Near the zone-boundary point k = (0, 0, 0.5) they have no splitting that is linear in k, or one with a coefficient under 0.05 eV Å. The fit gives about 0.015, which is too small to be resolved here.", "Spins at the conduction edge: the band's two branches lie within 1 meV of each other. Near Γ they have no splitting that is linear in k, or one with a coefficient under 0.05 eV Å."]}, "run_times": {"this_property": ["r²SCAN+SOC single point with band energies (11 atoms, 75 k-points, with a search for the band edges over many further k-points): 25 s on 16 vCPUs (Intel Xeon)."]}}